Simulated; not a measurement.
{"formula": "Sr3SnS4", "space_group": "Pmmm", "property": "Bader charges", "method": {"name": "r²SCAN+rVV10, with Bader's analysis of the density", "program": "our DFT code", "known_error": "In our tests on over 100 crystals, our DFT code's and VASP's mean charges of an element differed by 0.01 e in the median, and by about 0.3 e at most, in perchlorates, where our DFT code's match a calculation with all the electrons."}, "notes": ["Sites are numbered by element in the order of the structure's list, and are given only where an element's atoms differ by 0.05 e or more.", "A Bader charge is not an oxidation state: in a salt it's usually smaller, and in an alloy it also counts how the atoms share the space.", "Our own script averages the atoms' charges, and gives any maximum of the density on a bond between two like atoms of a non-metal or metalloid to those atoms.", "The values leave out spin–orbit coupling.", "The remaining notes are on the crystal's structure and ground state.", "The gap in r²SCAN+rVV10 is typically 20 to 30% too narrow, by our tests."], "caution": "The crystal's structure or ground state is in some doubt; see the notes after the results.", "structure": {"cell": {"a": 4.224, "b": 5.961, "c": 8.456}, "sites": [["Sr", "1a", 0, 0, 0], ["Sr", "2t", 0.5, 0.5, 0.2527], ["Sn", "1c", 0, 0, 0.5], ["S", "1e", 0, 0.5, 0], ["S", "1g", 0, 0.5, 0.5], ["S", "2s", 0.5, 0, 0.253]], "relaxed_in": "r²SCAN+rVV10", "starting_structure": "a calculated one, made by putting other elements into a structure from the Materials Project or the Crystallography Open Database and relaxing it with the learned potential PET-OMat"}, "values": {"mean_charges_e": {"Sr": 1.52, "Sn": 1.03, "S": -1.4}, "charges_of_unlike_sites_e": {"S1": -1.52, "S2": -1.34, "S3": -1.36}, "mean_basin_volumes_Å3": {"Sr": 18.7, "Sn": 23.8, "S": 33.3}}, "ground_state": {"method": "r²SCAN+rVV10", "program": "our DFT code", "energy_above_hull_meV_per_atom": 40, "magnetic_order": "none"}, "notes_on_the_results": {"notes": ["The remaining notes are on the crystal's structure and ground state.", "Another structure of this formula, one from OQMD in space group Pmm2, lies 12 meV per atom below the crystal."]}, "run_times": {"this_property": ["Our DFT code, r²SCAN+rVV10 single point with Bader charges (8 atoms, 200 k-points): 9 s on 4 vCPUs (AMD EPYC)."]}}